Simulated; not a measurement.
{"formula": "Sr3GeO", "space_group": "Pnma", "property": "point defect", "of": {"defect": "Li on Sr's site", "site": ["Sr", "8d", 0.2234, 0.0298, 0.7231]}, "method": {"name": "r²SCAN+rVV10 supercell at one k-point, searched from several starting structures in PBEsol, corrected for its size, and set against HSE06's band edges", "program": "VASP 6.6.1, with our DFT code for the band edges and the permittivity, and pydefect 0.10.1 for the correction", "known_error": "Twenty-four acceptors' levels were 0.26 eV from measured ones on average, and mostly too deep; formation energies were 0.5 eV off for Schottky and Frenkel pairs, nearly all in halides, and a like calculation of neutral oxygen vacancies was 0.8 eV off."}, "notes": ["O₂ is taken as no richer than at 1000 K and 1 bar, and all else is at 0 K."], "caution": "Some of these results are doubtful; see the notes after them.", "values": {"host_band_gap_eV": 0.73, "stable_charges": [0, -1], "transition_levels": [{"charges": "0/-1", "above_valence_band_eV": 0.01, "below_conduction_band_eV": 0.73, "kind": "shallow acceptor"}], "formation_energy_with_fermi_level_at_valence_band_top_eV": {"0": 0.84, "-1": 0.84}, "formation_energy_with_fermi_level_in_mid_gap_eV": 0.48, "growth_for_these_energies": {"favours_the_defect": "most", "chemical_potentials_from_elements_at_0_K_eV": {"Li": -0.26, "Sr": -0.61}, "in_equilibrium_with": ["solid SrGe from the Materials Project", "solid Li₂O from the Materials Project"]}}, "structure": {"cell": {"a": 7.109, "b": 10.06, "c": 7.109}, "sites": [["Sr", "4c", 0.0073, 0.25, 0.0575], ["Sr", "8d", 0.2234, 0.0298, 0.7231], ["Ge", "4c", 0.4804, 0.25, -0.0045], ["O", "4a", 0, 0, 0]], "relaxed_in": "r²SCAN+rVV10", "starting_structure": "a measured one from the Crystallography Open Database"}, "ground_state": {"method": "r²SCAN+rVV10", "program": "our DFT code", "energy_above_hull_meV_per_atom": 0, "magnetic_order": "none"}, "notes_on_the_results": {"notes": ["Charges from +1 to −1 were calculated, in a supercell of 60 atoms whose images lie 10.1 Å apart. There, at one mean-value k-point, away from Γ, VASP relaxed nine defect structures with PBEsol, and then, with r²SCAN+rVV10, the best at each charge that the defect held. A relaxation stops, often at its first step in the second functional, once it is predicted to gain under 4 meV more in the first or 8 meV in the second, and that gain is counted. One that runs out of steps may have up to 50 meV left. The size correction (after Kumagai and Oba) uses a static permittivity of 25 to 28 by axis. Of two sites it is on the one that is lowest at a charge of −1, by 0.02 eV in PBEsol. Its other charges were started only there, and on another site its levels may differ.", "Aligned by the mean electrostatic potential, HSE06's valence-band top lies 0.15 eV below r²SCAN+rVV10's, and its conduction-band bottom 0.06 eV above r²SCAN+rVV10's, whose gap is 0.52 eV with the supercell's settings. Unless it is said below, a deep level stays put while those edges move, so its depth changes by that edge's shift.", "The level (0/−1) is shallow: no deeper state of its hole was found by a search that began in PBEsol, and a hydrogen-like model with a calculated band mass of 0.24 free-electron masses binds it by under 0.01 eV.", "At a charge of −1, it has 2 O at 2.58 to 2.61 Å and 3 Ge at 2.89 to 3.68 Å, where Sr had 2 O at 2.55 Å and 3 Ge at 3.21 to 3.56 Å, and lies 0.3 Å off the site.", "With the Fermi level at the valence-band top, the formation energy is 3.58 eV at a charge of +1. By these runs that charge is never stable, and in a larger cell the defect may not keep it.", "Places off the site weren't searched at a charge of −1, and so small an ion may lie lower at one. Only the nearest neighbours are listed, so longer bonds may be left out.", "The remaining notes are on the crystal's structure and ground state.", "At its size, the gap in r²SCAN+rVV10 is typically 20 to 40% too narrow, by our tests, and can be under half the real one."]}, "run_times": {"this_property": ["Our DFT code, r²SCAN single point, 2 runs (20 atoms): 15 s (24 k-points) and 24 s (72 k-points) on 4 vCPUs (AMD EPYC).", "Our DFT code, r²SCAN single point with band energies (20 atoms, 54 k-points, bands at 74 k-points): 22 s on 16 vCPUs (AMD EPYC).", "Our DFT code, r²SCAN single point with band energies, 2 runs (20 atoms): 18 s (32 k-points, bands at 4 k-points) and 21 s (54 k-points, bands at 5 k-points) on 4 vCPUs (AMD EPYC).", "Our DFT code, HSE06 single point (20 atoms, 32 k-points): 92 s on 32 vCPUs (AMD EPYC).", "Our DFT code, r²SCAN DFPT Γ-point phonons, permittivity and Born charges with their ground state (20 atoms, 72 k-points): 42 min on 16 vCPUs (AMD EPYC).", "Our DFT code, r²SCAN DFPT permittivity and Born charges with their ground state (20 atoms, 294 k-points, further k-points of its own for the field's response): 8.3 min on 16 vCPUs (AMD EPYC).", "pydefect, finite-size charge corrections, 9 runs: 2 to 3 s each on 4 vCPUs (AMD EPYC), summing to 23 s.", "Its runs, timed or not, include those on the perfect crystal, and any on an element, but not those behind its hull of competing phases."]}}